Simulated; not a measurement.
{"formula": "K3NaTh2O6", "space_group": "C2/c", "property": "point defect", "of": {"defect": "V on Th's site", "site": ["Th", "4e", 0, 0.2506, 0.25]}, "method": {"name": "HSE06 supercell at one k-point, with the atoms held where r²SCAN left them after a search in PBEsol, and corrected for its size", "program": "VASP 6.6.1, with our DFT code for the band gap and the permittivities, and pydefect 0.10.1 for the correction", "known_error": "Twelve levels of V to Ni in five semiconductors, none an oxide or halide, lay 0.2 eV too near the valence band on average and up to 0.75."}, "notes": ["Where V has a partly filled d or f shell, its levels are less sure, since its structures and spins come from semilocal functionals, and a hybrid too can misplace such a shell.", "Only the nearest neighbours are listed, so longer bonds may be left out.", "The remaining notes are on the crystal's structure and ground state.", "The gap in r²SCAN is typically 20 to 30% too narrow, by our tests.", "With spin–orbit coupling a gap in r²SCAN is usually too narrow, so it needn't be nearer the real one than the gap without."], "caution": "Some of these results are doubtful; see the notes after them.", "structure": {"cell": {"a": 6.292, "b": 10.904, "c": 12.613, "beta": 99.54}, "sites": [["K", "4c", 0.25, 0.25, 0], ["K", "8f", 0.2326, 0.0776, 0.4998], ["Na", "4e", 0, 0.9164, 0.25], ["Th", "4e", 0, 0.2506, 0.25], ["Th", "4e", 0, 0.5833, 0.25], ["O", "8f", 0.0991, 0.4166, 0.1517], ["O", "8f", 0.151, 0.2671, 0.6521], ["O", "8f", 0.1503, 0.0995, 0.1527]], "relaxed_in": "r²SCAN", "starting_structure": "a measured one from the Crystallography Open Database"}, "values": {"host_band_gap_eV": 5.26, "stable_charges": [1, 0, -1, -2], "transition_levels": [{"charges": "+1/0", "above_valence_band_eV": 2.08, "below_conduction_band_eV": 3.18}, {"charges": "0/-1", "above_valence_band_eV": 3.21, "below_conduction_band_eV": 2.05}, {"charges": "-1/-2", "above_valence_band_eV": 4.39, "below_conduction_band_eV": 0.87}]}, "ground_state": {"method": "r²SCAN", "program": "our DFT code", "energy_above_hull_meV_per_atom": 3, "magnetic_order": "none"}, "notes_on_the_results": {"notes": ["Charges from +1 to −3 were calculated, in a supercell of 72 atoms whose images lie 10.9 Å apart. There, at one mean-value k-point, away from Γ, VASP relaxed 30 defect structures with PBEsol, and then, with r²SCAN, the best at each charge that the defect held. A relaxation stops, often at its first step in the second functional, once it is predicted to gain under 4 meV more in the first or 8 meV in the second, and that gain is counted. One that runs out of steps may have up to 50 meV left. The size correction (after Kumagai and Oba) uses a static permittivity of 8.9 to 14.8 by axis. Of two sites it is on the one that is lowest at a charge of +1, by 0.00 eV in PBEsol. Its other charges were started only there, and on another site its levels may differ.", "VASP then ran HSE06 on five of the defect's structures and on the perfect cell, with the atoms held. Those are the states that were stable in r²SCAN or might become so, with any other spin that lay lowest in PBEsol but that neither of the two could hold, and the hybrid hasn't tested any other charge. The valence-band top is the perfect cell's highest level, moved by r²SCAN's step from its k-point to the true top, and the gap of 5.3 eV is HSE06's by our DFT code. These values leave out spin–orbit coupling, which narrows the ground state's gap by 0.22 eV.", "As the Fermi level rises through the gap, the defect's charge goes from +1 to 0, then −1, then −2. (+1/0) lies 2.08 eV above the valence-band top and 3.18 eV below the conduction-band bottom. (0/−1) lies 3.21 eV above the valence-band top and 2.05 eV below the conduction-band bottom. (−1/−2) lies 4.39 eV above the valence-band top and 0.87 eV below the conduction-band bottom.", "Counting from the valence-band top, the study from r²SCAN's energies, in the same gap, has (+1/0) at 2.65 eV; (0/−1) at 3.56 eV; (−1/−2) at 4.49 eV.", "At a charge of +1, it has 6 O at 1.92 to 1.99 Å, where Th had 6 O at 2.34 Å. At a charge of 0, with one unpaired electron and 91% of the atoms' spin on one V, it has 6 O at 1.91 to 2.15 Å, where Th had 6 O at 2.34 Å. At a charge of −1, with two unpaired electrons and 98% of the atoms' spin on one V, it has 6 O at 2.06 to 2.29 Å, where Th had 6 O at 2.34 Å. At a charge of −2, with three unpaired electrons and 99% of the atoms' spin on one V, it has 6 O at 2.30 to 2.34 Å, where Th had 6 O at 2.34 Å.", "In HSE06 some of the charge is in a band at a charge of −3, so that state is left out.", "HSE06 often makes so wide a gap too narrow, by a few tenths of an eV or, in the widest, by over 2 eV, so levels may lie further from one edge or both than is given, and one just inside the true gap may be missed."]}, "run_times": {"this_property": ["Our DFT code, r²SCAN single point (24 atoms, 30 k-points): 11 s on 4 vCPUs (AMD EPYC).", "Our DFT code, HSE06 single point with band energies (24 atoms, 12 k-points, bands at 1 k-point): 1.8 min on 16 vCPUs (Intel Xeon).", "Our DFT code, r²SCAN single point with band energies (24 atoms, 50 k-points, bands at 4 k-points): 15 s on 16 vCPUs (Intel Xeon).", "Our DFT code, r²SCAN DFPT Γ-point phonons, permittivity and Born charges with their ground state (24 atoms, 30 k-points, further k-points of its own for the field's response): 64 s on 16 vCPUs (AMD EPYC).", "pydefect, finite-size charge corrections, 35 runs: 1 to 3 s each on 4 vCPUs, summing to 81 s.", "Its runs, timed or not, include those on the perfect crystal, and the semilocal search for the defect's structures."]}}